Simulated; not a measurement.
{"formula": "SrCa2Ag2Sn2", "space_group": "R-3m", "property": "orbital make-up of the electronic states", "method": {"name": "r²SCAN, with Löwdin's projections of the states", "program": "our DFT code", "known_error": "In our tests on 61 crystals, our DFT code and VASP agreed within 0.05 eV on a centre and 1 point on a share nine times in ten, but another choice of orbitals often changes a share by 10 to 60% of itself, and typically moves a centre by 0.1 eV, or by 0.3 for an early metal's d and 0.7 for a metal's p."}, "notes": ["Our DFT code projects the states on free atoms' orbitals, made orthogonal by Löwdin's method, and our own script averages over energy, so counts and shares are approximate.", "A shell's centre is the mean energy of the middle 80% of its filled states, over all its element's atoms, and its marks are the means around their 10% and 90% points. Its count includes its share of the bonds, so a formally empty shell has one too.", "Energies are from the Fermi level, and states are counted down to −12 eV, or −17 for Sn 5s and Sn 5p. A shell may have gaps between its marks, so its centre is a mean and needn't be a level. Weight in a distant band can pull a mark far out, and the centre too.", "Densities of states are of both spins, and are converged to about 5%, except beside narrow peaks and in dips. Those at the Fermi level are averaged over about 0.1 eV, so beside a steep edge they take in its tail.", "The rest of the states lies in shells that aren't named, such as most elements' outer s, or in no orbital, as between the atoms. Most metals' empty p shells aren't projected on, so their neighbours' counts and shares take in part of that weight.", "The empty d shells of Sr and Ca are projected on for the shares, and not for the counts.", "The d shells of Sr and Ca are wide enough to take in part of the neighbours' states, so their weight at the Fermi level can be too high.", "These states are calculated without spin–orbit coupling, which would split Sn 5p."], "structure": {"cell": {"a": 4.923, "c": 28.589}, "sites": [["Sr", "3a", 0, 0, 0], ["Ca", "6c", 0, 0, 0.1284], ["Ag", "6c", 0, 0, 0.4092], ["Sn", "6c", 0, 0, 0.2521]], "relaxed_in": "r²SCAN", "starting_structure": "a calculated one from the Alexandria database"}, "values": {"filled_shells": {"Ag 4d": {"electrons_per_atom": 9.9, "centre_eV": -4.98, "lower_mark_eV": -5.3, "upper_mark_eV": -4.5}, "Sn 5s": {"electrons_per_atom": 1.6, "centre_eV": -7.42, "lower_mark_eV": -8.2, "upper_mark_eV": -3.5}, "Sn 5p": {"electrons_per_atom": 4.2, "centre_eV": -1.81, "lower_mark_eV": -4.4, "upper_mark_eV": -0.7}}, "states_at_the_fermi_level_per_eV_per_atom": 0.13, "mean_states_per_eV_per_atom_in_ranges_from_the_fermi_level": {"−1.5 to 0 eV": 0.53, "−0.3 to 0 eV": 0.11, "0 to 0.3 eV": 0.2, "0 to 1.5 eV": 0.37}, "shares_at_the_fermi_level_percent": {"Ca 3d": 40, "Sn 5p": 23, "Sr 4d": 13, "Ag 4d": 4, "the rest": 20}, "states_at_the_fermi_level_per_eV_per_atom_of_its_element": {"Sr 4d": 0.12, "Ca 3d": 0.18, "Ag 4d": 0.016, "Sn 5s": 0.001, "Sn 5p": 0.1}}, "ground_state": {"method": "r²SCAN", "program": "our DFT code", "energy_above_hull_meV_per_atom": 30, "magnetic_order": "none"}, "notes_on_the_results": {"notes": ["Within 1.5 eV of the Fermi level the density of states, per eV and atom and averaged over about 0.1 eV, is highest (1.21) at −0.95 eV. It stays above half of that from −1.43 to −0.78 eV. Within 1.5 eV of the Fermi level it is lowest (0.098) at −0.10 eV."]}, "run_times": {"this_property": ["Our DFT code, r²SCAN single point with density of states, 2 runs (7 atoms, 9×9×9 k-mesh, 16×16×16 k-mesh for the density of states): 25 to 29 s each on 16 vCPUs (AMD EPYC).", "Of these, the runs added for the analysis of the shells (methods run: r²SCAN) used 7.7 vCPU-minutes.", "Of these, the runs added for the analysis of the Fermi level (methods run: r²SCAN) used 6.7 vCPU-minutes.", "A calculation may also rest on runs that weren't added for it."]}}